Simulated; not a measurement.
{"subject": "A step of wet etching: the Si–Si bond of Si(OH)–Si at a corner of a ten-atom cage cut from silicon and capped with H, as on a (111) face, attacked in water by H₂SO₅, as an oxidant, with 3 further water molecules", "context": "The cluster is a free molecule that stands for one site of silicon, with no lattice to hold it. The etchant is met in sulfuric acid with H₂O₂. Clusters and etchants are crossed systematically, so this needn't be a workable etch, and one step's rate isn't a film's etch rate.", "cluster_smiles": "O[Si:1]12[SiH2][SiH]3[SiH2][SiH]([SiH2][SiH]([SiH2]3)[SiH2:2]1)[SiH2]2", "etchant_smiles": "[OH:3][O:4]S(O)(=O)=O", "numbered_atoms": "1 is the centre, 2 leaves it, and 3 or an atom like it attacks, and parts from 4. Protons on N, O, S and halogens are free to move, so the names are of the starting forms.", "total_charge": 0, "method": {"search": "A learned potential (OrbMol-v2), with a correction for the solvent that we fitted to DFT, searched at random for the complexes, intermediates and saddles, with protons passing directly or by way of the other molecules. It kept only paths on which the named etchant breaks the named bond, though a water may bind the centre too, and which leave the cluster's other bonds whole. So an attack by another of the molecules, on another bond or on a capping group may be faster. Most of that search ran on a quicker network that we taught to copy the potential, which then refined the lowest. All structures are closed shells, so no path by way of radicals, or of the solid's own electrons and holes, was searched.", "structures_and_vibrations": "B3LYP-D4 in PySCF, in a C-PCM continuum of water with SMD's radii (but at least 2 Å for metals), then converged the lowest candidates, followed each saddle downhill to both its ends by relaxations in short steps, and gave the vibrations, by differences of its forces. Its basis is def2-SVP on H to F, and def2-TZVP on heavier atoms without the main groups' f functions, with diffuse functions on N, chalcogens and halogens. Every structure, vibration and energy here is from DFT or beyond. ", "energies": "Final energies are single points by PySCF, in the def2-TZVPD basis with density fitting, in SMD's continuum of water at 25 °C, with SMD18's radii for Br and I and at least 2 Å for each metal. Elements past Kr have def2's scalar-relativistic core potentials, and there is no other relativity, no spin–orbit coupling and no counterpoise correction. The second continuum is C-PCM, with 1.2 times the van der Waals radii (1.32 Å for H, and at least 2.4 Å for metals) and no surface tensions. The values in a vacuum are on the same structures. There most ions with two or more negative charges don't bind their last electrons, which only the basis holds in. CCSD(T) is a composite estimate of its basis limit in a vacuum, with ωB97M-V's solvation energy added: Hartree–Fock in quadruple zeta, MP2's correlation extrapolated from triple and quadruple zeta (both by PySCF), and Psi4's DLPNO-CCSD(T) less its local MP2 in triple zeta, with its normal cut-offs, but for a tight one on pairs and looser ones on triples. The bases are jun-cc-pV(n+d)Z for H, B to F and Al to Cl, cc-pwCVnZ for the d block, and aug-cc-pwCVnZ less its highest diffuse shell for the heavier p block, with core potentials from Cu on. The d block's outer cores and the heavier p block's d shells are correlated, and other cores are frozen. On 14 small reactions of ours, the local approximation was 0.014 eV (0.6% of their mean size) from canonical CCSD(T) on average, and at most 0.04 eV (3%), and bound every complex a little too weakly.", "charges_and_bond_orders": "Charges, Wiberg's bond orders (both in intrinsic atomic orbitals) and frontier levels are ωB97M-V's in SMD. Atoms are numbered by their lines in that point's own structure, and angles are in degrees.", "free_energies": "A free energy adds to each method's energy the zero-point and thermal terms of a rigid rotor and harmonic oscillator, with Grimme's free-rotor entropy for soft modes, at 1 mol/L. Each state is the lowest arrangement that was found for it, with no symmetry number or entropy of conformers, so values are for one bond. Changes of conformer and of hydrogen bonds, the moves of protons away from an intermediate's centre or within the reactants' and products' complexes, and a metal's uptake of water are all taken to be fast.", "barriers_and_rates": "The barrier is the largest rise in free energy along the path, from the separate reactants, their complex, or any intermediate that is reached before that rise's top. B3LYP-D4, with estimated thermal terms, judges which minima off the path are so reached. But where such a minimum seemed deep enough to raise the barrier, and its way in lay within about 30 kJ/mol of that top, ωB97M-V at 25 °C settles it for all methods. Every method's barrier is along the path that is lowest by ωB97M-V, which needn't be its own lowest. Rates are Eyring's, with no tunnelling or recrossing. The continuum is that of pure water at 25 °C at every temperature, which is a rough stand-in for a hot or concentrated bath, and its own entropy is counted in the energy. Bringing molecules together costs a gas's entropy here, so a barrier from the separate reactants probably grows too fast with temperature, by roughly 15 kJ/mol in 100 K, and these rates give no reliable activation energy."}, "known_errors": "These calculations missed their check against measurements, in every method. On 31 measured rates of molecules in water, ωB97M-V's barriers are 13 kJ/mol (17%) off on average, which is over a hundredfold in rate. It orders 49 of 53 clearly different pairs of molecules' rates rightly, but its differences are about as far off as the measured ones are large. Against 19 etch rates of Si, Ge and their compounds, each taken as one site's barrier, it's 27 kJ/mol (30%) off, and orders only 16 of 21 clear pairs rightly, so it doesn't predict selectivities. Its 22 activation energies are 30 kJ/mol (51%) too low on average. No molecule tested an oxidation, fluoride's attack on Si, or any bond of Si or Ge but Si–O, and nothing tested HfO₂, ZrO₂, a low-k film or any III–V compound but AlN. For Si–Si and Si–H bonds, ωB97M-V's barriers are 4 kJ/mol (5%) off on average against five etch rates of silicon, in baths with no oxidant. In our oxidations by peroxides, ωB97M-V is on average 14 kJ/mol (about 12% of the barrier) above CCSD(T) at 100 highest saddles whose O–O is over 1.7 Å, by up to 49, but on average level with it at 292 shorter ones. So a barrier with a long O–O is probably too high, and its choice between two mechanisms with unlike O–O lengths is unreliable. The products' complex is the lowest oxidised form that was found, which may lie further steps beyond the last saddle. In our own tests, three new searches in place of the one, with an earlier and less thorough way of following them up, moved 102 barriers by 4 kJ/mol (6%) on average, 13 of them by over 10, and by at most 26. Converging and vibrating the structures again in a triple-zeta basis on every atom moved 21 smaller cases' barriers by 1.2 kJ/mol (1.4%) on average, and by at most 4. The forces leave out the grid's response. Adding it, on a finer grid, moved 34 structures' free energies by 0.3 kJ/mol on average (0.4% of a typical barrier), and by at most 3.", "separate_reactants": {"about": "The zero of every level is the cluster alone at 1 mol/L, and the etchant together with its waters at 1 mol/L, each in the continuum. That leaves out the coming together of HSO₅⁻ and H₃O⁺ from a dilute bath, whose free energy is +20 kJ/mol by ωB97M-V at 1 mol/L, from three waters round each.", "cluster": {"centre": "Si2", "centre's_charge": 0.55, "centre's_neighbours": [{"atoms": "Si2–Si10", "group": "SiH₂(Si), which leaves", "length_ang": 2.346, "bond_order": 0.97, "charge": 0.21}, {"atoms": "Si2–O1", "group": "OH", "length_ang": 1.681, "bond_order": 0.74, "charge": -0.9, "hydrogen_bonds_accepted": 0, "angle_from_the_leaving_atom": 106}, {"atoms": "Si2–Si3", "group": "SiH₂(Si)", "length_ang": 2.354, "bond_order": 0.95, "charge": 0.19, "angle_from_the_leaving_atom": 109}, {"atoms": "Si2–Si11", "group": "SiH₂(Si)", "length_ang": 2.354, "bond_order": 0.95, "charge": 0.19, "angle_from_the_leaving_atom": 109}], "highest_filled_eV": -9.051, "lowest_empty_eV": 0.163}, "etchant_with_its_waters": {"molecules": "HSO₅⁻ + H₃O⁺ + 2 H₂O", "highest_filled_eV": -10.793}}, "mechanism": "oxidation in several steps", "lowest_path_found": [{"point": "the reactants' complex", "molecules": "Si₁₀H₁₆O + HSO₅⁻ + H₃O⁺ + 2 H₂O", "free_energy_at_25_C_kJ_per_mol": {"ωB97M-V": 15.0, "PBE0-D3(BJ)": 9.6, "r²SCAN-D4": 13.3, "LC-ωPBE-D3(BJ)": 12.2, "ωB97M-V in C-PCM": 14.8}, "energy_without_thermal_terms_by_ωB97M-V_kJ_per_mol": -43.4, "centre": "Si2", "centre's_charge": 0.53, "centre's_neighbours": [{"atoms": "Si2–Si10", "group": "SiH₂(Si), which leaves", "length_ang": 2.35, "bond_order": 0.96, "charge": 0.21}, {"atoms": "Si2–O1", "group": "OH", "length_ang": 1.684, "bond_order": 0.73, "charge": -0.87, "hydrogen_bonds_accepted": 1, "angle_from_the_leaving_atom": 107}, {"atoms": "Si2–Si3", "group": "SiH₂(Si)", "length_ang": 2.352, "bond_order": 0.96, "charge": 0.2, "angle_from_the_leaving_atom": 109}, {"atoms": "Si2–Si11", "group": "SiH₂(Si)", "length_ang": 2.353, "bond_order": 0.95, "charge": 0.18, "angle_from_the_leaving_atom": 108}]}, {"point": "saddle 1", "what": "Between the two ends of its descents, Si2–O12 forms, H38 moves from O18 to O1 and H43 moves from O12 to O20.", "unstable_mode_per_cm": "159i", "that_mode_mostly_changes": ["O12–H43", "Si2–O12", "O20–H43"], "free_energy_at_25_C_kJ_per_mol": {"ωB97M-V": 81.3, "PBE0-D3(BJ)": 78.3, "r²SCAN-D4": 72.2, "LC-ωPBE-D3(BJ)": 81.3, "ωB97M-V in C-PCM": 82.7}, "energy_without_thermal_terms_by_ωB97M-V_kJ_per_mol": 29.6, "note": "By ωB97M-V, with the thermal terms, it lies under a neighbouring minimum, and so is no barrier from that side.", "centre": "Si2", "centre's_charge": 0.6, "centre's_neighbours": [{"atoms": "Si2–Si10", "group": "SiH₂(Si), which leaves", "length_ang": 2.361, "bond_order": 0.93, "charge": 0.2}, {"atoms": "Si2–O1", "group": "OH₂", "length_ang": 1.768, "bond_order": 0.57, "charge": -0.69, "hydrogen_bonds_accepted": 0, "angle_from_the_leaving_atom": 116}, {"atoms": "Si2–Si3", "group": "SiH₂(Si)", "length_ang": 2.426, "bond_order": 0.86, "charge": 0.1, "angle_from_the_leaving_atom": 97}, {"atoms": "Si2–Si11", "group": "SiH₂(Si)", "length_ang": 2.351, "bond_order": 0.95, "charge": 0.21, "angle_from_the_leaving_atom": 123}, {"atoms": "Si2–O12", "group": "O(O)", "length_ang": 2.107, "bond_order": 0.26, "charge": -0.49, "hydrogen_bonds_accepted": 1, "angle_from_the_leaving_atom": 82}], "other_changing_bonds": [{"atoms": "O1–H38", "length_ang": 1.04, "bond_order": 0.61}, {"atoms": "O12–H43", "length_ang": 1.347, "bond_order": 0.3}, {"atoms": "O18–H38", "length_ang": 1.474, "bond_order": 0.21}, {"atoms": "O20–H43", "length_ang": 1.102, "bond_order": 0.54}]}, {"point": "intermediate 1", "what": "an adduct", "molecules": "Si₁₀H₁₇SO₆⁻ + H₃O⁺ + 2 H₂O", "free_energy_at_25_C_kJ_per_mol": {"ωB97M-V": 81.7, "PBE0-D3(BJ)": 77.3, "r²SCAN-D4": 69.4, "LC-ωPBE-D3(BJ)": 85.1, "ωB97M-V in C-PCM": 87.3}, "energy_without_thermal_terms_by_ωB97M-V_kJ_per_mol": 27.5, "centre": "Si2", "centre's_charge": 0.65, "centre's_neighbours": [{"atoms": "Si2–Si10", "group": "SiH₂(Si), which leaves", "length_ang": 2.373, "bond_order": 0.91, "charge": 0.2}, {"atoms": "Si2–O1", "group": "OH₂", "length_ang": 1.797, "bond_order": 0.54, "charge": -0.7, "hydrogen_bonds_accepted": 0, "angle_from_the_leaving_atom": 118}, {"atoms": "Si2–Si3", "group": "SiH₂(Si)", "length_ang": 2.451, "bond_order": 0.82, "charge": 0.09, "angle_from_the_leaving_atom": 94}, {"atoms": "Si2–Si11", "group": "SiH₂(Si)", "length_ang": 2.353, "bond_order": 0.94, "charge": 0.19, "angle_from_the_leaving_atom": 124}, {"atoms": "Si2–O12", "group": "O(O)", "length_ang": 1.936, "bond_order": 0.37, "charge": -0.52, "hydrogen_bonds_accepted": 1, "angle_from_the_leaving_atom": 82}], "imaginary_modes_counted_as_real_per_cm": ["45i"]}, {"point": "saddle 2", "what": "Between the two ends of its descents, Si10–O12 forms, Si2–Si10 breaks, O12–O13 breaks, H21 moves from O1 to O17 and H42 moves from O20 to O19.", "unstable_mode_per_cm": "417i", "that_mode_mostly_changes": ["O12–O13", "Si10–O12", "Si2–O12"], "free_energy_at_25_C_kJ_per_mol": {"ωB97M-V": 95.7, "PBE0-D3(BJ)": 83.1, "r²SCAN-D4": 59.6, "LC-ωPBE-D3(BJ)": 107.7, "ωB97M-V in C-PCM": 99.2}, "energy_without_thermal_terms_by_ωB97M-V_kJ_per_mol": 44.1, "centre": "Si2", "centre's_charge": 0.71, "centre's_neighbours": [{"atoms": "Si2–Si10", "group": "SiH₂(Si), which leaves", "length_ang": 2.419, "bond_order": 0.8, "charge": 0.2}, {"atoms": "Si2–O1", "group": "OH₂", "length_ang": 1.781, "bond_order": 0.54, "charge": -0.7, "hydrogen_bonds_accepted": 0, "angle_from_the_leaving_atom": 121}, {"atoms": "Si2–Si3", "group": "SiH₂(Si)", "length_ang": 2.449, "bond_order": 0.81, "charge": 0.09, "angle_from_the_leaving_atom": 93}, {"atoms": "Si2–Si11", "group": "SiH₂(Si)", "length_ang": 2.356, "bond_order": 0.93, "charge": 0.18, "angle_from_the_leaving_atom": 123}, {"atoms": "Si2–O12", "group": "O(O)", "length_ang": 1.826, "bond_order": 0.46, "charge": -0.53, "hydrogen_bonds_accepted": 1, "angle_from_the_leaving_atom": 76}], "other_changing_bonds": [{"atoms": "Si10–O12", "length_ang": 2.659, "bond_order": 0.11}, {"atoms": "O12–O13", "length_ang": 1.601, "bond_order": 0.8}, {"atoms": "O17–H21", "length_ang": 1.563, "bond_order": 0.16}, {"atoms": "O19–H42", "length_ang": 1.395, "bond_order": 0.27}, {"atoms": "O20–H42", "length_ang": 1.078, "bond_order": 0.56}]}, {"point": "the products' complex", "molecules": "Si₁₀H₁₆O₂ + HSO₄⁻ + H₃O⁺ + 2 H₂O", "free_energy_at_25_C_kJ_per_mol": {"ωB97M-V": -490.8, "PBE0-D3(BJ)": -471.6, "r²SCAN-D4": -474.8, "LC-ωPBE-D3(BJ)": -487.8, "ωB97M-V in C-PCM": -491.4}, "energy_without_thermal_terms_by_ωB97M-V_kJ_per_mol": -556.1, "centre": "Si2", "centre's_charge": 1.06, "centre's_neighbours": [{"atoms": "Si2–Si10", "group": "SiH₂(O)(Si), which leaves", "length_ang": 3.152, "bond_order": 0, "charge": 0.85}, {"atoms": "Si2–O1", "group": "OH", "length_ang": 1.662, "bond_order": 0.75, "charge": -0.85, "hydrogen_bonds_accepted": 1}, {"atoms": "Si2–Si3", "group": "SiH₂(Si)", "length_ang": 2.359, "bond_order": 0.92, "charge": 0.15}, {"atoms": "Si2–Si11", "group": "SiH₂(Si)", "length_ang": 2.344, "bond_order": 0.94, "charge": 0.19}, {"atoms": "Si2–O12", "group": "O(Si)", "length_ang": 1.664, "bond_order": 0.7, "charge": -0.99, "hydrogen_bonds_accepted": 1}], "imaginary_modes_counted_as_real_per_cm": ["11i"]}], "barrier": {"at_25_C_kJ_per_mol": {"ωB97M-V": 95.7, "PBE0-D3(BJ)": 83.1, "r²SCAN-D4": 72.2, "LC-ωPBE-D3(BJ)": 107.7, "ωB97M-V in C-PCM": 99.2}, "range_over_the_methods_kJ_per_mol": 35.5, "that_range_as_percent_of_ωB97M-V's_barrier": 37, "by_ωB97M-V_it_runs": "from the separate reactants to saddle 2", "its_parts_by_ωB97M-V_kJ_per_mol": {"energy_in_a_vacuum": 12.6, "the_continuum": 31.4, "zero_point_energy": -3.9, "thermal_enthalpy": 1.3, "minus_T_times_entropy": 54.2}, "the_same_rise_by_the_structures'_B3LYP-D4_kJ_per_mol": 84.7}, "rates": [{"celsius": 25, "barrier_by_ωB97M-V_kJ_per_mol": 95.7, "log10_of_the_rate_per_second_with_1_mol_per_L_of_etchant_with_its_parts_together": {"ωB97M-V": -4.0, "PBE0-D3(BJ)": -1.8, "r²SCAN-D4": 0.1, "LC-ωPBE-D3(BJ)": -6.1, "ωB97M-V in C-PCM": -4.6}}, {"celsius": 80, "barrier_by_ωB97M-V_kJ_per_mol": 106.6, "log10_of_the_rate_per_second_with_1_mol_per_L_of_etchant_with_its_parts_together": {"ωB97M-V": -2.9, "PBE0-D3(BJ)": -1.0, "r²SCAN-D4": 0.6, "LC-ωPBE-D3(BJ)": -4.7, "ωB97M-V in C-PCM": -3.4}}, {"celsius": 130, "barrier_by_ωB97M-V_kJ_per_mol": 116.5, "log10_of_the_rate_per_second_with_1_mol_per_L_of_etchant_with_its_parts_together": {"ωB97M-V": -2.2, "PBE0-D3(BJ)": -0.5, "r²SCAN-D4": 0.9, "LC-ωPBE-D3(BJ)": -3.7, "ωB97M-V in C-PCM": -2.6}}], "net_reaction": {"about": "That bond's reaction with the neutral reagent, between separate molecules in the continuum with no explicit water, each at 1 mol/L but for water, which is pure. The path's own products may differ from these, as by taking up water. Against eight measured equilibria, ωB97M-V's net reactions are 28 kJ/mol (109%) too favourable for the four in which HF replaces a borate's OH, and 6 (47%) off on average for the rest.", "smiles": "O=S(=O)(O)OO + O[Si]12[SiH2][SiH]3[SiH2][SiH]([SiH2][SiH]([SiH2]3)[SiH2]1)[SiH2]2 >> O=S(=O)(O)O + O[Si]12O[SiH2][SiH]3[SiH2][SiH]([SiH2][SiH]([SiH2]3)[SiH2]1)[SiH2]2", "free_energy_at_25_C_kJ_per_mol": {"ωB97M-V": -521.4, "PBE0-D3(BJ)": -494.6, "r²SCAN-D4": -502.3, "LC-ωPBE-D3(BJ)": -513.8, "CCSD(T)": -524.6, "ωB97M-V in C-PCM": -522.8}, "energy_without_thermal_terms_by_ωB97M-V_kJ_per_mol": -525.4}, "other_saddles_or_held_points": {"about": "These are the structures' own B3LYP-D4 energies, with no thermal terms, above the reactants' complex. None is on the paths above.", "list": [{"between": ["the reactants' complex", "the products' complex"], "is_a_saddle": true, "energy_kJ_per_mol": 83.3, "changing_bonds_ang": ["Si–Si 2.43", "Si–O 2.10", "Si–O 2.69", "O–O 1.69", "O–H 1.02", "O–H 1.56"]}, {"between": ["the reactants' complex", "an adduct"], "is_a_saddle": true, "energy_kJ_per_mol": 89.7, "changing_bonds_ang": ["Si–O 2.08", "O–H 1.41", "O–H 1.08"]}, {"between": ["the products' complex", "an adduct"], "is_a_saddle": true, "energy_kJ_per_mol": 90.4, "changing_bonds_ang": ["Si–Si 2.41", "Si–O 1.85", "Si–O 2.69", "O–O 1.57", "O–H 1.55", "O–H 1.02"]}]}, "starts_in_the_search": 8548, "series": ["A bond at a corner of a ten-atom cage cut from silicon and capped with H, as on a (111) face, in which what changes is the centre's groups", "Si–Si bonds of a centre with OH in cages cut from silicon, in which what changes is the site", "M(OH)–M′ in a ten-atom cage, as on a (111) face, in which what changes is the elements", "Si(OH)–Si at a corner of a ten-atom cage cut from silicon and capped with H, as on a (111) face with each etchant"], "structures_ang": {"the separate cluster": ["O -0.204 -1.137 -3.693", "Si -0.153 -0.662 -2.081", "Si -1.852 0.890 -1.586", "Si -1.662 1.619 0.638", "Si -1.861 -0.221 2.080", "Si -0.174 -1.782 1.607", "Si 1.921 -0.771 1.915", "Si 2.133 1.068 0.473", "Si 0.438 2.621 0.945", "Si 1.940 0.347 -1.755", "Si -0.368 -2.497 -0.622", "H -1.012 -1.572 -4.009", "H -1.753 2.056 -2.509", "H -3.186 0.258 -1.796", "H -2.740 2.609 0.932", "H -3.199 -0.854 1.909", "H -1.745 0.231 3.494", "H -0.305 -2.957 2.518", "H 2.060 -0.318 3.327", "H 3.004 -1.756 1.640", "H 3.468 1.706 0.664", "H 0.571 3.803 0.047", "H 0.571 3.095 2.350", "H 3.023 -0.627 -2.067", "H 2.088 1.509 -2.676", "H 0.688 -3.506 -0.920", "H -1.691 -3.151 -0.827"], "the reactants' complex": ["O -1.338 -0.635 -1.739", "Si 0.195 -0.460 -1.065", "Si 0.864 -2.398 0.089", "Si 3.053 -2.109 0.893", "Si 3.103 -0.273 2.355", "Si 2.452 1.671 1.212", "Si 3.928 2.045 -0.574", "Si 3.866 0.217 -2.045", "Si 4.520 -1.722 -0.896", "Si 1.678 -0.068 -2.845", "Si 0.272 1.394 0.382", "O -3.108 -0.569 2.732", "O -2.576 -1.085 1.499", "S -3.693 -2.050 0.745", "O -2.904 -2.422 -0.420", "O -4.832 -1.183 0.446", "O -4.011 -3.129 1.648", "O -3.464 2.042 2.041", "O -4.531 1.341 -0.238", "O -2.888 1.534 -2.118", "H -3.322 1.492 -2.985", "H -0.046 -2.673 1.232", "H 0.812 -3.567 -0.833", "H 3.469 -3.342 1.625", "H 4.479 -0.100 2.899", "H 2.184 -0.517 3.502", "H 2.485 2.836 2.143", "H 5.313 2.226 -0.056", "H 3.543 3.289 -1.296", "H 4.786 0.461 -3.194", "H 5.909 -1.561 -0.383", "H 4.506 -2.888 -1.823", "H 1.248 1.151 -3.587", "H 1.632 -1.217 -3.794", "H -0.673 1.221 1.518", "H -0.137 2.620 -0.361", "H -3.246 0.392 2.506", "H -1.949 -1.276 -1.303", "H -2.617 2.518 2.013", "H -4.039 2.561 2.628", "H -4.670 0.364 -0.053", "H -4.104 1.710 0.601", "H -3.848 1.428 -1.037", "H -2.304 0.731 -2.064"], "saddle 1": ["O -0.846 2.483 -0.160", "Si -0.068 0.912 0.068", "Si 1.820 1.882 1.242", "Si 3.418 0.323 1.988", "Si 4.289 -0.848 0.154", "Si 2.488 -1.752 -1.042", "Si 1.270 -3.234 0.309", "Si 0.597 -2.182 2.296", "Si 2.454 -1.277 3.403", "Si -0.871 -0.400 1.859", "Si 1.098 0.002 -1.759", "O -1.866 0.262 -0.819", "O -2.141 0.747 -2.171", "S -3.501 1.669 -2.155", "O -3.533 2.117 -3.528", "O -3.226 2.719 -1.168", "O -4.601 0.806 -1.756", "O 0.049 4.796 0.236", "O -4.562 -1.904 -2.378", "O -2.362 -2.116 -1.115", "H -1.786 2.590 -0.515", "H 2.564 2.847 0.377", "H 1.382 2.663 2.440", "H 4.520 1.031 2.704", "H 5.061 0.063 -0.736", "H 5.210 -1.926 0.613", "H 2.984 -2.485 -2.244", "H 2.112 -4.418 0.642", "H 0.077 -3.725 -0.438", "H -0.101 -3.169 3.171", "H 2.004 -0.654 4.680", "H 3.446 -2.336 3.736", "H -2.247 -0.929 1.669", "H -0.900 0.494 3.052", "H 0.208 -0.513 -2.832", "H 1.956 1.067 -2.354", "H 0.197 5.017 1.171", "H -0.425 3.416 0.024", "H 0.889 4.992 -0.211", "H -4.721 -0.947 -2.218", "H -5.309 -2.366 -1.963", "H -1.678 -2.537 -1.665", "H -2.098 -1.057 -0.965", "H -3.252 -2.124 -1.640"], "intermediate 1": ["O -0.865 2.544 0.245", "Si -0.183 0.882 0.244", "Si 1.634 1.692 1.676", "Si 3.311 0.136 2.231", "Si 4.254 -0.786 0.294", "Si 2.507 -1.563 -1.063", "Si 1.278 -3.214 0.067", "Si 0.545 -2.428 2.152", "Si 2.359 -1.648 3.414", "Si -0.984 -0.668 1.853", "Si 1.145 0.277 -1.601", "O -1.825 0.386 -0.654", "O -2.136 1.084 -1.922", "S -3.538 1.920 -1.754", "O -4.582 0.956 -1.442", "O -3.634 2.535 -3.058", "O -3.290 2.851 -0.649", "O 0.420 4.596 -0.490", "O -4.583 -1.648 -2.310", "O -2.202 -1.927 -1.656", "H -0.301 3.369 -0.035", "H 2.345 2.853 1.051", "H 1.109 2.216 2.977", "H 4.379 0.777 3.055", "H 5.034 0.238 -0.457", "H 5.185 -1.896 0.646", "H 3.056 -2.143 -2.324", "H 2.130 -4.421 0.261", "H 0.101 -3.622 -0.751", "H -0.153 -3.533 2.873", "H 1.870 -1.201 4.749", "H 3.354 -2.735 3.633", "H -2.314 -1.265 1.550", "H -1.121 0.085 3.132", "H 0.350 -0.048 -2.817", "H 2.040 1.420 -1.945", "H 1.331 4.620 -0.152", "H -1.817 2.698 -0.054", "H 0.511 4.590 -1.458", "H -4.712 -1.718 -3.270", "H -4.704 -0.693 -2.090", "H -3.224 -1.880 -1.954", "H -1.996 -1.033 -1.178", "H -2.083 -2.654 -1.019"], "saddle 2": ["O -0.759 2.574 -0.308", "Si -0.123 0.930 -0.060", "Si 1.699 1.816 1.315", "Si 3.293 0.257 2.069", "Si 4.269 -0.799 0.218", "Si 2.549 -1.676 -1.111", "Si 1.293 -3.222 0.129", "Si 0.502 -2.262 2.119", "Si 2.302 -1.425 3.362", "Si -0.957 -0.454 1.741", "Si 1.183 0.094 -1.834", "O -1.725 0.317 -0.686", "O -2.186 0.760 -2.154", "S -3.524 1.647 -2.040", "O -4.558 0.823 -1.425", "O -3.765 1.984 -3.428", "O -3.165 2.798 -1.197", "O 0.286 4.854 0.028", "O -4.608 -1.858 -1.929", "O -2.281 -2.155 -1.158", "H -1.704 2.723 -0.644", "H 2.482 2.820 0.527", "H 1.189 2.552 2.512", "H 4.347 0.957 2.862", "H 5.062 0.176 -0.584", "H 5.193 -1.880 0.661", "H 3.126 -2.365 -2.303", "H 2.152 -4.390 0.477", "H 0.159 -3.730 -0.691", "H -0.239 -3.297 2.899", "H 1.798 -0.880 4.653", "H 3.290 -2.497 3.671", "H -2.341 -0.989 1.646", "H -0.926 0.443 2.932", "H 0.353 -0.381 -2.976", "H 2.068 1.181 -2.344", "H 0.327 5.122 0.961", "H -0.282 3.476 -0.151", "H 1.199 4.928 -0.297", "H -4.723 -0.888 -1.773", "H -5.252 -2.301 -1.352", "H -3.299 -2.093 -1.507", "H -1.715 -2.493 -1.876", "H -1.989 -1.198 -0.955"], "the products' complex": ["O -0.827 1.850 -0.775", "Si 0.227 0.705 -0.193", "Si 1.785 1.720 1.259", "Si 3.538 0.282 1.879", "Si 4.430 -0.778 -0.016", "Si 2.741 -1.958 -1.142", "Si 1.696 -3.506 0.288", "Si 1.064 -2.617 2.372", "Si 2.810 -1.395 3.349", "Si -0.791 -1.207 2.097", "Si 1.214 -0.400 -2.009", "O -0.677 -0.427 0.625", "O -2.605 0.169 -3.401", "S -2.789 1.595 -3.672", "O -3.839 2.180 -2.813", "O -2.957 1.923 -5.071", "O -1.433 2.320 -3.270", "O -2.656 2.700 1.036", "O -4.290 1.244 -0.428", "O -3.063 -0.910 -0.878", "H -1.202 2.149 -2.302", "H 2.362 2.873 0.513", "H 1.088 2.247 2.465", "H 4.599 1.093 2.546", "H 5.028 0.226 -0.940", "H 5.508 -1.712 0.411", "H 3.341 -2.722 -2.274", "H 2.653 -4.621 0.534", "H 0.498 -4.078 -0.387", "H 0.665 -3.733 3.279", "H 2.333 -0.797 4.627", "H 3.955 -2.296 3.657", "H -2.064 -1.967 2.061", "H -0.868 -0.181 3.169", "H 0.163 -1.079 -2.813", "H 1.933 0.574 -2.874", "H -2.469 2.382 1.935", "H -1.453 2.271 -0.131", "H -2.883 3.640 1.130", "H -4.166 1.648 -1.351", "H -3.731 1.804 0.197", "H -3.821 0.309 -0.504", "H -2.828 -0.665 -1.803", "H -2.221 -0.854 -0.382"]}, "run_times": ["search by a learned potential (OrbMol-v2) plus a model of solvation (44 atoms): 1,383 s on 32 vCPUs (AMD EPYC).", "convergence of saddles, with the descents to their ends, by B3LYP-D4 in C-PCM water, in PySCF, 6 runs (44 atoms): 2,770 to 12,688 s each on 32 vCPUs (AMD EPYC, Intel Xeon).", "relaxation of the lowest candidates by B3LYP-D4 in C-PCM water, in PySCF, 5 runs (44 atoms): 294 to 2,674 s each on 32 vCPUs (AMD EPYC, Intel Xeon).", "vibrations by B3LYP-D4 in C-PCM water, in PySCF, 22 runs (27 to 44 atoms): 783 to 3,114 s each on 32 vCPUs (AMD EPYC, Intel Xeon).", "def2-TZVPD single points in PySCF, in four functionals in SMD water, and in ωB97M-V also in C-PCM and a vacuum, 8 runs (44 atoms): 1,718 to 2,892 s each on 16 vCPUs (AMD EPYC, Intel Xeon).", "search by a learned potential (OrbMol-v2) plus a model of solvation, 3 runs (17 to 28 atoms): 60 to 750 s each on 16 vCPUs (AMD EPYC).", "relaxation of the lowest candidates by B3LYP-D4 in C-PCM water, in PySCF, 2 runs (27 to 28 atoms): 78 to 476 s each on 16 vCPUs (AMD EPYC).", "relaxation of the lowest candidates by B3LYP-D4 in C-PCM water, in PySCF (17 atoms): 199 s on 8 vCPUs (AMD EPYC).", "vibrations by B3LYP-D4 in C-PCM water, in PySCF (17 atoms): 281 s on 16 vCPUs (AMD EPYC).", "search by a learned potential (OrbMol-v2) plus a model of solvation, 2 runs (7 to 8 atoms): 141 to 193 s each on 4 vCPUs (AMD EPYC).", "relaxation of the lowest candidates by B3LYP-D4 in C-PCM water, in PySCF, 2 runs (7 to 8 atoms): 51 to 68 s each on 4 vCPUs (AMD EPYC).", "vibrations by B3LYP-D4 in C-PCM water, in PySCF, 2 runs (7 to 8 atoms): 86 to 151 s each on 4 vCPUs (AMD EPYC).", "def2-TZVPD single points in PySCF, in four functionals in SMD water, and in ωB97M-V also in C-PCM and a vacuum, 2 runs (27 to 28 atoms): 598 to 723 s each on 8 vCPUs (AMD EPYC, Intel Xeon).", "def2-TZVPD single points in PySCF, in four functionals in SMD water, and in ωB97M-V also in C-PCM and a vacuum, 3 runs (7 to 17 atoms): 83 to 347 s each on 4 vCPUs (AMD EPYC)."]}